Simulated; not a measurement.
{"series": "Loss of I from MoIₙ as a radical, in the gas", "what_changes": "the number of ligands, n", "about": "These values are gathered from the members' own records, and the series may have further members that aren't given here. A pair of members is compared in the methods that have both. The methods disagree on it if two put it in opposite orders, each by more than any stated margin, and it's otherwise too close to tell if one is within that margin. Signs are counted likewise. A percentage is null where the mean size is within the margin. Agreement between methods doesn't show that they're right.", "quantities": [{"quantity": "the reaction's enthalpy at 298 K, in kJ/mol", "methods_and_checks": ["Single points, in Gaussian bases, on PBE0-D3(BJ) structures, with shared vibrational and spin–orbit terms. CCSD(T) is in a triple-zeta basis, with MP2's correction to quadruple zeta. A member may never have been made. The check that follows covers only the members that are marked as within it. On 30 measured transition metals' bond enthalpies (nearly all to F, Cl or methyl, and none of them to Zr or Hf), ωB97M-V is off by a mean of 18 kJ/mol (4.8%), and passes the marks that were set beforehand."], "members": [{"member": "MoI5", "note": "It's within the check. ωB97M-V's reaction energy is 40 kJ/mol below CCSD(T)'s 94 (both electronic), so the main value is unsure.", "ωB97M-V": 31.0, "PBE0-D3(BJ)": 67.6, "r²SCAN-D4": 69.5, "ωB97M(2)": 83.3, "CCSD(T)": 70.6}, {"member": "MoI4", "note": "It's within the check. ωB97M-V's reaction energy is 27 kJ/mol below CCSD(T)'s 251 (both electronic), so the main value is unsure.", "ωB97M-V": 190.9, "PBE0-D3(BJ)": 221.4, "r²SCAN-D4": 237.3, "ωB97M(2)": 232.5, "CCSD(T)": 218.2}, {"member": "MoI3", "note": "It's within the check.", "ωB97M-V": 229.1, "PBE0-D3(BJ)": 250.0, "r²SCAN-D4": 255.9, "ωB97M(2)": 257.1, "CCSD(T)": 252.3}, {"member": "MoI2", "note": "It's within the check.", "ωB97M-V": 235.0, "PBE0-D3(BJ)": 246.8, "r²SCAN-D4": 250.9, "ωB97M(2)": 254.9, "CCSD(T)": 249.8}, {"member": "MoI", "note": "It's within the check.", "ωB97M-V": 246.9, "PBE0-D3(BJ)": 249.6, "r²SCAN-D4": 243.8, "ωB97M(2)": 257.8, "CCSD(T)": 249.7}], "agreement": {"margin": 4.0, "all methods": {"on_each_member's_sign": {"agree": 5, "disagree": 0}, "on_each_pair's_order": {"agree": 7, "disagree": 3}}, "PBE0-D3(BJ) against ωB97M-V": {"on_each_member's_sign": {"agree": 5, "disagree": 0}, "on_each_pair's_order": {"agree": 7, "disagree": 0, "too_close_to_tell": 3}, "mean_difference": 20.5, "mean_absolute_difference_as_percent_of_the_mean_size": 11.0, "mean_absolute_difference_in_changes_between_members_as_percent_of_their_mean_size": 18.2}, "r²SCAN-D4 against ωB97M-V": {"on_each_member's_sign": {"agree": 5, "disagree": 0}, "on_each_pair's_order": {"agree": 7, "disagree": 3}, "mean_difference": 24.9, "mean_absolute_difference_as_percent_of_the_mean_size": 14.0, "mean_absolute_difference_in_changes_between_members_as_percent_of_their_mean_size": 25.6}, "ωB97M(2) against ωB97M-V": {"on_each_member's_sign": {"agree": 5, "disagree": 0}, "on_each_pair's_order": {"agree": 7, "disagree": 0, "too_close_to_tell": 3}, "mean_difference": 30.5, "mean_absolute_difference_as_percent_of_the_mean_size": 16.4, "mean_absolute_difference_in_changes_between_members_as_percent_of_their_mean_size": 22.0}, "CCSD(T) against ωB97M-V": {"on_each_member's_sign": {"agree": 5, "disagree": 0}, "on_each_pair's_order": {"agree": 7, "disagree": 0, "too_close_to_tell": 3}, "mean_difference": 21.5, "mean_absolute_difference_as_percent_of_the_mean_size": 11.5, "mean_absolute_difference_in_changes_between_members_as_percent_of_their_mean_size": 18.1}}}, {"quantity": "the length of the bond that breaks, in Å", "methods_and_checks": ["Relaxed in PBE0-D3(BJ), in the DFT code. On 33 measured gas-phase bond lengths, PBE0-D3(BJ) is off by a mean of 0.009 Å (0.5%), and passes the marks that were set beforehand."], "members": [{"member": "MoI5", "PBE0-D3(BJ)": 2.642}, {"member": "MoI4", "PBE0-D3(BJ)": 2.567}, {"member": "MoI3", "PBE0-D3(BJ)": 2.58}, {"member": "MoI2", "PBE0-D3(BJ)": 2.604}, {"member": "MoI", "PBE0-D3(BJ)": 2.633}]}]}